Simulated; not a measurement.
{"property": "XPS core-level shifts at a defect", "host": "bixbyite Sc₂O₃", "formula": "Sc2O3", "space_group": "Ia-3", "defect": "a vacancy of O next to a vacancy of Sc", "symbol": "v_O–v_Sc(-3)", "charge": -3, "series": ["Core-level shifts of the host's atoms around native defects in bixbyite Sc₂O₃"], "method": "Every value is calculated by DFT, and not measured, in the plane-wave PAW program VASP 6.6.1. The cell has 160 sites, on a lattice from r²SCAN in our DFT code, with one mean-value k-point, a cutoff of 410 eV and the PAW files O and Sc_sv. The start is the lowest state of this charge in an earlier search of many sites, shapes and spins, in r²SCAN and HSE06. Its relaxation is in the meta-GGA r²SCAN, as a closed shell. That state's bonds, charges and core levels are used to choose at most three atoms, within 5.5 Å of the defect. On that structure, r²SCAN, the screened hybrid HSE06 and the GGA PBEsol give each one's binding energy as the difference of two total energies (ΔSCF), without and with a whole core hole. Its electron leaves the cell, the valence electrons relax, and the atoms and the other core electrons are held. The hole has no spin, and there is no spin–orbit coupling. Such an energy holds a constant of the PAW file, so only its shift is given, from a reference in the same supercell. Our own code aligns each cell with the perfect one by its far atoms' core levels, and takes out the potential of a charged defect's images, as Kumagai and Oba's point charges (Phys. Rev. B 89, 195205) in the crystal's calculated static permittivity. Bader charges are from critic2, with the smooth valence density summed in the whole density's basins, so they can differ from all-electron ones. The warm-ups start from neutral atoms' density, which in a charged cell draws a harmless warning from VASP's mixer (BRMIX).", "definitions": "A positive shift is to a higher binding energy. It's that between two peaks of one sample, with one Fermi level, in the limit of few defects. A defect that moves the Fermi level also moves all the peaks together, which isn't counted. A charged defect's own potential is counted, with no screening by free carriers or by a nearby defect of the other sign. The initial-state part is from the Kohn–Sham core level in the ground state, and the screening part is the rest, which is negative where the electrons screen the hole better than at the reference. The final state is the one that an SCF with a closed shell reached, and there are no satellites, widths or intensities. Few atoms lie beside a dilute defect, so a shift doesn't show that its peak could be seen. A small v is a vacancy.", "lab_check": "This method missed its lab check, whose mark was a mean miss of 25%. On 36 shifts of a host's atom with one or two known bonds changed, r²SCAN's mean miss was 0.63 eV, or 56% of the measured shifts' mean size (59% in HSE06 and 52% in PBEsol). Of the 34 that were measured at 0.3 eV or more, it gave 33 the right sign and 1 almost no shift, but it gave the smaller shift of Si–H in silicon the wrong sign. All are lines of O, C, Si, Ge or As, so no metal's line was checked, and none was measured at a lone defect in a bulk crystal. They are of the same bond at a surface, at an interface or in a film, where its strain, screening and charge differ. Our shift was too large in 13 of the 14 where our defect was charged (mostly O–H), and too small in 15 of the 22 where it was neutral. On 6 shifts between two forms of a guest, mostly in heavily doped or implanted samples, r²SCAN's mean miss was 2.55 eV (89%), with every sign right. Most of that miss is from two shifts in SiO₂ between forms of opposite charge, which it made about 2.5 times too large.", "known_error": "In our tests in r²SCAN, a cell about twice as large moved 35 shifts at 16 charged defects by a mean 0.02 eV (1.5% of their mean size) and at most 0.08, and 12 shifts at 6 neutral ones by a mean 0.04 eV (6%) and at most 0.15, at a deep defect in silicon. A cutoff of 600 eV with harder PAW files for the light elements moved 20 shifts by a mean 0.01 eV (0.7%). Like atoms' core levels in the perfect cells differ by up to 0.04 eV, and mostly by under 0.01, so a shift of under 0.1 eV means little. Searching 61 defects again, with three times the random moves, found a lower state at 7 of their 183 stable charges (4%).", "notes": ["Any electrons in the empty site are counted in its neighbours' Bader charges, and can be shared out unevenly among like atoms, so only their sum is reliable."], "lines": [{"line": "O 1s", "atom": "O7", "which": "the O whose bonds the defect changes most, or one of several such, which is on or near a site of its own, 2.4 Å from the nearest part of the defect", "neighbours_in_r²SCAN": "3 Sc at 1.97 to 2.08 Å", "Bader_charge_in_r²SCAN_e": -1.32, "against": "the line of O in the perfect crystal", "shift_eV": {"r²SCAN": -1.4, "HSE06": -1.5, "PBEsol": -1.34}, "agreement_between_methods": "The three methods agree on the sign. They span 0.16 eV, or 11% of their mean size.", "parts_in_r²SCAN_eV": {"initial_state": -1.32, "screening": -0.08}, "alignment_and_images_included_in_r²SCAN_eV": -0.71, "reference_sites_in_r²SCAN": [{"neighbours": "4 Sc at 2.08 to 2.16 Å", "Bader_charge_e": -1.38}]}, {"line": "Sc 2p", "atom": "Sc1", "which": "the Sc whose bonds the defect changes most, or one of several such, which is on or near a site of its own, 2.0 Å from the nearest part of the defect", "neighbours_in_r²SCAN": "5 O at 2.07 to 2.23 Å", "Bader_charge_in_r²SCAN_e": 1.56, "against": "the line of Sc on the same kind of site in the perfect crystal", "note": "With the hole the lowest empty level lies only 0.03 eV in PBEsol above the highest filled one, at this k-point. So some charge may have fallen towards that hole, or another final state may lie close by, and this shift is less sure.", "shift_eV": {"r²SCAN": -1.93, "HSE06": -2.33, "PBEsol": -1.67}, "shift_from_the_mean_line_of_all_its_sites_eV": {"r²SCAN": -1.95, "HSE06": -2.36, "PBEsol": -1.69}, "agreement_between_methods": "The three methods agree on the sign. They span 0.66 eV, or 33% of their mean size.", "parts_in_r²SCAN_eV": {"initial_state": -0.83, "screening": -1.1}, "alignment_and_images_included_in_r²SCAN_eV": -0.71, "reference_sites_in_r²SCAN": [{"share": 0.25, "neighbours": "6 O at 2.12 Å", "Bader_charge_e": 2.08, "shift_from_the_mean_eV": 0.07}, {"is_this_atom's": true, "share": 0.75, "neighbours": "6 O at 2.08 to 2.16 Å", "Bader_charge_e": 2.07, "shift_from_the_mean_eV": -0.02}]}, {"line": "Sc 2p", "atom": "Sc2", "which": "of the Sc at and around the defect, the one with the largest initial-state shift, which is on or near a site of its own, 2.1 Å from the nearest part of the defect", "neighbours_in_r²SCAN": "5 O at 2.06 to 2.22 Å", "Bader_charge_in_r²SCAN_e": 1.63, "against": "the line of Sc on the same kind of site in the perfect crystal", "shift_eV": {"r²SCAN": -2.38, "HSE06": -2.79, "PBEsol": -2.12}, "shift_from_the_mean_line_of_all_its_sites_eV": {"r²SCAN": -2.41, "HSE06": -2.82, "PBEsol": -2.14}, "agreement_between_methods": "The three methods agree on the sign. They span 0.67 eV, or 28% of their mean size.", "parts_in_r²SCAN_eV": {"initial_state": -1.24, "screening": -1.14}, "alignment_and_images_included_in_r²SCAN_eV": -0.71, "reference_sites_in_r²SCAN": [{"share": 0.25, "neighbours": "6 O at 2.12 Å", "Bader_charge_e": 2.08, "shift_from_the_mean_eV": 0.07}, {"is_this_atom's": true, "share": 0.75, "neighbours": "6 O at 2.08 to 2.16 Å", "Bader_charge_e": 2.07, "shift_from_the_mean_eV": -0.02}]}], "structure_in_r²SCAN": {"shape": "A 6-fold site of Sc is empty. A 4-fold site of O is empty. The two empty sites are 2.12 Å apart. The empty site of Sc is of kind 1 of 2, which has 6 O at 2.12 Å in the perfect crystal.", "largest_force_eV_per_Å": 0.03, "triplet_above_the_closed_shell_at_this_structure_and_k_point_eV": 0.61, "nearest_and_most_shifted_atoms": {"columns": "atom, x, y and z (Å from the defect's middle), Bader charge (e), and initial-state shift (eV; O 1s and Sc 2p) from its own site in the perfect crystal, or for one of the defect's own atoms from its reference", "rows": ["Sc1 -0.422 -1.776 -2.139 +1.56 -0.83", "Sc2 1.956 -1.437 0.678 +1.63 -1.24", "Sc3 1.644 0.697 -1.771 +1.85 -1.23", "O4 0.929 -0.417 2.163 -1.33 -1.29", "O5 1.081 2.074 -0.455 -1.32 -1.28", "O6 -1.587 2.263 2.043 -1.31 -1.31", "O7 -2.047 -0.705 1.763 -1.32 -1.32", "O8 -1.875 1.813 -0.931 -1.32 -1.31", "O9 0.908 -0.607 -3.333 -1.41 -0.55", "O10 3.170 -0.223 -0.727 -1.40 -0.64", "O11 -1.432 -2.814 -0.658 -1.41 -0.54", "Sc12 -0.495 -1.703 2.719 +2.05 -0.94", "O13 -1.751 -0.272 -2.871 -1.39 -0.60", "Sc14 -2.874 2.775 0.615 +2.06 -0.96", "Sc15 -0.444 3.099 -1.438 +2.06 -0.96", "Sc16 -2.554 0.724 3.049 +2.06 -0.97"]}, "primitive_cell_Å": ["4.9169 4.9169 4.9169", "4.9169 -4.9169 -4.9169", "-4.9169 4.9169 -4.9169"], "supercell_matrix": [[1, 2, 1], [-2, -1, -1], [-1, 0, 1]], "nearest_image_Å": 13.9}, "run_times": ["r²SCAN relaxation in VASP, with core levels and a triplet's single point (158 atoms): 1,227 s on 16 vCPUs (Intel Xeon).", "r²SCAN relaxation of the perfect cell in VASP, with core levels (160 atoms): 527 s on 16 vCPUs (AMD EPYC).", "r²SCAN single point in VASP, and its Bader charges in critic2, 2 runs (158 to 160 atoms): 238 to 491 s each on 16 vCPUs (AMD EPYC).", "r²SCAN single points without a core hole and with each, in VASP, from a semilocal warm-up, 3 runs (158 to 160 atoms): 602 to 2,339 s each on 16 vCPUs (AMD EPYC, Intel Xeon).", "HSE06 single point without a core hole, in VASP, from a semilocal warm-up, 2 runs (158 to 160 atoms): 1,832 to 2,345 s each on 16 vCPUs (AMD EPYC, Intel Xeon).", "HSE06 single point with a core hole, in VASP, from a semilocal warm-up, 6 runs (158 to 160 atoms): 1,684 to 2,953 s each on 16 vCPUs (AMD EPYC).", "PBEsol single points without a core hole and with each, in VASP, from a semilocal warm-up, 3 runs (158 to 160 atoms): 610 to 1,949 s each on 16 vCPUs (AMD EPYC, Intel Xeon).", "PBEsol single point without a core hole, in VASP, from a semilocal warm-up (160 atoms): 157 s on 16 vCPUs (AMD EPYC)."]}